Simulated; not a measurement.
{"formula": "NiMoO4", "space_group": "P2/c", "property": "surface energy and band edges", "of": {"face": "(0 0 1)", "termination": "O, with O at 0.78 Å beneath it as cut"}, "method": {"name": "r²SCAN+U (U = 2.4 eV on Ni and 2.7 eV on Mo) on a slab", "program": "dft", "known_error": "Magnets with a gap are untested, and on ten faces of other crystals ionisation energies were on average 0.8 eV too low in r²SCAN and 0.4 eV off in HSE06, and up to 1.7 and 1.1 too low. No slab in those tests had a U."}, "notes": ["The slab was started in the crystal's magnetic order, and no other was tried at the face.", "The band edges are the crystal's own, and leave out the face's states in the gap.", "The moments are sizes, for each element's outermost atoms, however deep those lie. Each is within a sphere whose radius is about 0.4 of its atom's shortest bond, so a change in that bond at the face changes the value by that alone.", "The cut isn't flat, but goes round some atoms.", "The cut breaks 15.3 Ni–O (2.04 Å) and 7.6 Mo–O (2.16 Å) bonds per nm², for the two new faces together.", "With a U, the d or f electrons at a face may have several states, and no other was sought.", "The slab is bare and stoichiometric. A learned potential (PET-OMat) chose its cut and starting positions, from which r²SCAN+U relaxed it, with its middle held. A reconstruction may have been missed.", "The remaining notes are on the crystal's structure and ground state.", "In our tests on oxides of divalent Mn or Ni, the gap in r²SCAN with a U was mostly too narrow, by up to 1.8 eV.", "r²SCAN+U can choose the wrong magnetic order, or give one to a crystal that really has none."], "structure": {"cell": {"a": 4.603, "b": 5.687, "c": 4.871, "beta": 90.78}, "sites": [["Ni", "2e", 0, 0.161, 0.25], ["Mo", "2f", 0.5, 0.6862, 0.25], ["O", "4g", 0.2425, 0.1219, 0.9055], ["O", "4g", 0.2798, 0.3922, 0.4341]], "relaxed_in": "r²SCAN+U (U = 2.4 eV on Ni and 2.7 eV on Mo)", "starting_structure": "a calculated one from the Materials Project", "slab": {"atoms": 120, "thickness_A": 24.4, "surface_cell": {"a": 5.69, "b": 9.21, "gamma": 90.0}}}, "values": {"surface_energy_J_per_m2": 1.03, "ionisation_energy_eV": 8.21, "electron_affinity_eV": 5.75, "gap_at_face_eV": 2.34, "filled_surface_states_above_valence_top_eV": 0.12, "tensile_surface_stress_averaged_over_directions_N_per_m": -0.6, "outer_atoms_move_out_from_slab_middle_A": {"O": -0.24}, "moment_within_spheres_of_topmost_atoms_μB": {"Ni": 1.62}, "their_moment_within_spheres_in_the_crystal_μB": {"Ni": 1.69}}, "ground_state": {"method": "r²SCAN+U", "program": "dft", "energy_above_hull_meV_per_atom": 0, "magnetic_order": "antiferromagnetic"}, "notes_on_the_results": {"notes": ["A calculation of the band edges in HSE06 failed."]}, "run_times": {"this_property": ["The learned potential PET-OMat, first guess at the structure, which DFT may not use (24 atoms): 13 s on 4 vCPUs (Intel Xeon).", "The learned potential PET-OMat, screening and relaxations of candidate slabs, 4 runs: from 61 s (at most 96 atoms, 1 face) to 6.9 min (at most 200 atoms, 4 faces) on 16 vCPUs, summing to 17 min.", "r²SCAN+U relaxation in a fixed cell, 6 runs (spin-polarised, cell with vacuum): from 3.3 min (72 atoms, 8 k-points, 3 steps) to 35 min (96 atoms, 6 k-points, 5 steps) on 16 vCPUs, summing to 1.9 h.", "r²SCAN+U relaxation in a fixed cell, 2 runs (144 atoms, 6 k-points, spin-polarised, cell with vacuum, 4 steps): 7.2 to 18 min each on 32 vCPUs.", "r²SCAN+U single point, 12 runs (spin-polarised): from 19 s (24 atoms, 75 k-points) to 13 min (96 atoms, 6 k-points, cell with vacuum) on 16 vCPUs, summing to 58 min.", "r²SCAN+U single point, 3 runs (spin-polarised, cell with vacuum): from 6.0 min (120 atoms, 12 k-points) to 11 min (144 atoms, 6 k-points) on 32 vCPUs, summing to 25 min.", "r²SCAN+U single point with band energies (72 atoms, 15 k-points, bands at 22 k-points, spin-polarised, cell with vacuum): 17 min on 16 vCPUs (Intel Xeon).", "r²SCAN+U single point with band energies (24 atoms, 30 k-points, bands at 1 k-point, spin-polarised): 46 s on 4 vCPUs (Intel Xeon).", "r²SCAN+U single point with band energies, 3 runs (spin-polarised, cell with vacuum): from 11 min (144 atoms, 6 k-points, bands at 17 k-points) to 16 min (120 atoms, 12 k-points, bands at 22 k-points) on 32 vCPUs, summing to 39 min.", "HSE06 single point with band energies (24 atoms, 30 k-points, bands at 6 k-points, spin-polarised): 4.0 min on 16 vCPUs (AMD EPYC).", "HSE06 single point (48 atoms, 6 k-points, spin-polarised, cell with vacuum): 32 min on 16 vCPUs (Intel Xeon).", "HSE06 single point, unfinished (72 atoms, 6 k-points, spin-polarised, cell with vacuum): 7.5 h on 16 vCPUs (Intel Xeon).", "HSE06 single point, unfinished, 2 runs (96 atoms, 4 k-points, spin-polarised, cell with vacuum): 5.0 h each on 32 vCPUs.", "Together these used 552 vCPU-hours.", "These runs were for 4 cuts of its faces together."]}}